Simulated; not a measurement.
{"formula": "AgSbO3", "space_group": "C2/m", "property": "relaxed structure and formation energy", "method": {"name": "r²SCAN", "program": "dft", "known_error": "On oxides and halides in our tests, it missed measured formation enthalpies by 0.07 eV per atom and volumes by 1% on average. Its competing phases and elements may have used any of our builds. Put on one zero, their energies agreed within 0.13 meV per atom in nine of ten, but about one magnetic run in fifty ended in another state."}, "notes": ["A learned potential took the relaxation's first steps, and DFT finished it. No distortion of lower symmetry was looked for, except any that an order of spins or orbitals brings, so the crystal may be unstable against one.", "The values with spin–orbit coupling rest on a further run, with no atom moved. All the others leave it out.", "The hull is built from a list of measured and predicted phases of these elements, in the same method. Most of those were relaxed by a learned potential and then loosely by DFT, which in a few left the potential's cell as it was.", "In our tests the cohesive energies of 22 transition metals missed by 0.4 eV per atom on average, and a compound carries its elements' errors in proportion.", "A label such as O1 counts that element's sites, in the structure's order.", "The formation energy is relative to fcc Ag, rhombohedral Sb and O₂ molecules.", "r²SCAN puts Cu's and Ag's filled d levels too high, so such a compound's gap is typically 0.8 to 1.5 eV too narrow, and can close."], "caution": "Some of these results are doubtful; see the notes after them.", "values": {"formation_energy_eV_per_atom": -1.141, "energy_above_hull_meV_per_atom": 10, "cohesive_energy_eV_per_atom": 3.93, "band_gap_eV": 0.66, "gap_is_direct": true, "least_direct_gap_eV": 0.66, "density_g_per_cm3": 6.52, "volume_Å3_per_atom": 14.14, "magnetic_order": "none", "formation_energy_with_spin_orbit_eV_per_atom": -1.131, "band_gap_with_spin_orbit_eV": 0.63, "least_direct_gap_with_spin_orbit_eV": 0.63, "dimensions_of_bonding": 3, "is_polar": false, "nearest_neighbours_Å": {"Sb–O": 1.99, "Ag–O": 2.33}, "neighbours": {"Ag": "4 O (3 at 2.33 and 1 at 2.50 Å) and 2 Ag at 2.83 and 2.95 Å [AgO₄, with angles of 95, 97, 105 and 128°]", "Sb": "6 O (2 at 1.99, 2 at 2.00 and 2 at 2.01 Å) [SbO₆ octahedron, angles 78 to 99°]", "O1": "2 Sb at 2.01 Å (102° apart) and 2 Ag at 2.33 and 2.50 Å", "O2": "2 Sb at 1.99 and 2.00 Å (101° apart) and 1 Ag at 2.33 Å"}, "shortest_distances_of_other_pairs_Å": {"Sb–Sb": 3.07, "Ag–Sb": 3.71}, "lowest_mixture_of_other_formulas": [{"formula": "AgSb5O13", "space_group": "Cmcm", "share_of_atoms": 0.543, "formation_energy_eV_per_atom": -1.372, "structure_is_by_analogy": true}, {"formula": "Ag3SbO4", "space_group": "P4_122", "share_of_atoms": 0.457, "formation_energy_eV_per_atom": -0.77, "structure_is_from": "the Materials Project"}], "energy_above_that_mixture_meV_per_atom": -44}, "measured": ["Measured on AgSbO3 (phase not stated): band gap 2.3 eV.", "Measured on AgSbO3 (phase not stated): band gap 2.58 eV.", "Measured on AgSbO3 (Fd-3m): optical gap 2.3 eV (at room temperature, by spectroscopic ellipsometry, on a polished pressed pellet).", "Measured on AgSbO3 (Fd-3m): volume 13.44 Å³/atom (298 K, diffraction)."], "structure": {"cell": {"a": 5.392, "b": 9.199, "c": 6.249, "beta": 114.16}, "sites": [["Ag", "4i", 0.2124, 0, 0.4089], ["Sb", "4g", 0, 0.3303, 0], ["O", "4i", 0.2931, 0, 0.8045], ["O", "8j", 0.2157, 0.3104, 0.8068]], "relaxed_in": "r²SCAN", "before_relaxation": {"source": "a calculated one from the Open Quantum Materials Database", "space_group": "C2/m", "cell": {"a": 5.423, "b": 9.268, "c": 6.209, "beta": 114.07}, "sites": [["Ag", "4i", 0.211, 0, 0.4067], ["Sb", "4g", 0, 0.3301, 0], ["O", "4i", 0.2899, 0, 0.8036], ["O", "8j", 0.2134, 0.3095, 0.801]]}}, "notes_on_the_results": {"notes": ["With a gap as narrow as this crystal's, r²SCAN can put the wrong valley lowest, as it does in Ge.", "Through its 4 O, Ag shares an edge with 1 Ag, and corners with 8 Sb. Through its 6 O, Sb shares edges with 3 Sb, and corners with 8 Ag.", "The crystal lies 10 meV per atom above another structure of this formula, a measured one (COD 4336321) in space group Fd-3m. That structure has a formation energy of −1.151 eV per atom and 13.6 Å³ per atom, and is listed with 20 atoms in its primitive cell. On its own mesh of k-points, that structure's gap is 0.9 eV in r²SCAN (a full calculation, which looks between those k-points, may find it up to 1 eV narrower, or closed).", "The relaxed crystal is itself among the listed phases, one from OQMD.", "No lower state came from starting with parallel or opposed spins.", "The band gap is direct, at Γ. The valence bands are as high at a point near k = (0, 0.4, 0), to within 0.01 eV. Here k is in the reciprocal axes of the conventional cell."]}, "run_times": {"relaxation_and_ground_state": ["The learned potential PET-MAD, first guess at the structure, which DFT may not use (10 atoms): 12 s on 4 vCPUs (AMD EPYC).", "r²SCAN single point, 6 runs (10 atoms): from 6 s (100 k-points, light settings) to 17 s (294 k-points) on 4 vCPUs (AMD EPYC), summing to 72 s.", "r²SCAN relaxation (10 atoms, 135 k-points, 6 steps): 6 s on 16 vCPUs (AMD EPYC).", "r²SCAN single point with band energies (10 atoms, 180 k-points, bands at 273 k-points): 8 s on 16 vCPUs (AMD EPYC).", "r²SCAN single point with band energies (10 atoms, 180 k-points, bands at 15 k-points): 14 s on 4 vCPUs (AMD EPYC).", "r²SCAN+SOC single point with band energies (10 atoms, 100 k-points, bands at 13 k-points): 11 s on 16 vCPUs (AMD EPYC).", "Together these used 13 vCPU-minutes."]}}